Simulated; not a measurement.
{"series": "Ions by the loss of CO from MoMe(CO)ₙ, in the gas", "what_changes": "the number of CO ligands, n", "about": "These values are gathered from the members' own records, and the series may have further members that aren't given here. A pair of members is compared in the methods that have both. The methods disagree on it if two put it in opposite orders, each by more than any stated margin, and it's otherwise too close to tell if one is within that margin. Signs are counted likewise. A percentage is null where the mean size is within the margin. Agreement between methods doesn't show that they're right.", "quantities": [{"quantity": "the threshold at 0 K of dissociative ionisation, in eV", "methods_and_checks": ["A threshold is the least energy that an electron has to bring for the parts at rest, with no barrier or resonance calculated, and a negative one means that the step gives out energy. Single points in PySCF, in a triple-zeta basis with diffuse functions (quadruple zeta for CCSD(T)), on ωB97X-D3(BJ) structures, with a shared spin–orbit shift and, unless the value is vertical, zero-point energy. A member may never have been made. Each ion has the lowest form that any start reached. Other isomers weren't searched for, and may lie lower. The check that follows covers only the members that are marked as within it. On 16 measured thresholds of dissociative ionisation (of halomethanes, three hydrides and three carbonyls), ωB97M-V is off by a mean of 0.25 eV (2.1%), which passes the limit of 3% that was set beforehand, as do its trends."], "members": [{"member": "e⁻ + MoMe(CO) → MoMe⁺ + CO + 2 e⁻", "ωB97M-V": 8.08, "PBE0-D3(BJ)": 8.42, "r²SCAN-D4": 8.66, "B2GP-PLYP-D3(BJ)": 8.23, "CCSD(T)": 8.28}, {"member": "e⁻ + MoMe(CO)2 → MoMe(CO)⁺ + CO + 2 e⁻", "note": "CCSD(T) is unsure, since its triples move it by 0.79 eV for this value.", "ωB97M-V": 8.25, "PBE0-D3(BJ)": 8.76, "r²SCAN-D4": 9.02, "B2GP-PLYP-D3(BJ)": 8.87, "CCSD(T)": 8.57}, {"member": "e⁻ + MoMe(CO)3 → MoMe(CO)2⁺ + CO + 2 e⁻", "ωB97M-V": 8.52, "PBE0-D3(BJ)": 9.04, "r²SCAN-D4": 9.25, "B2GP-PLYP-D3(BJ)": 9.07, "CCSD(T)": 8.83}], "agreement": {"margin": 0.05, "all methods": {"on_each_member's_sign": {"agree": 3, "disagree": 0}, "on_each_pair's_order": {"agree": 3, "disagree": 0}}, "PBE0-D3(BJ) against ωB97M-V": {"on_each_member's_sign": {"agree": 3, "disagree": 0}, "on_each_pair's_order": {"agree": 3, "disagree": 0}, "mean_difference": 0.457, "mean_absolute_difference_as_percent_of_the_mean_size": 5.5, "mean_absolute_difference_in_changes_between_members_as_percent_of_their_mean_size": 40.9}, "r²SCAN-D4 against ωB97M-V": {"on_each_member's_sign": {"agree": 3, "disagree": 0}, "on_each_pair's_order": {"agree": 3, "disagree": 0}, "mean_difference": 0.693, "mean_absolute_difference_as_percent_of_the_mean_size": 8.4, "mean_absolute_difference_in_changes_between_members_as_percent_of_their_mean_size": 43.2}, "B2GP-PLYP-D3(BJ) against ωB97M-V": {"on_each_member's_sign": {"agree": 3, "disagree": 0}, "on_each_pair's_order": {"agree": 3, "disagree": 0}, "mean_difference": 0.44, "mean_absolute_difference_as_percent_of_the_mean_size": 5.3, "mean_absolute_difference_in_changes_between_members_as_percent_of_their_mean_size": 106.8}, "CCSD(T) against ωB97M-V": {"on_each_member's_sign": {"agree": 3, "disagree": 0}, "on_each_pair's_order": {"agree": 3, "disagree": 0}, "mean_difference": 0.277, "mean_absolute_difference_as_percent_of_the_mean_size": 3.3, "mean_absolute_difference_in_changes_between_members_as_percent_of_their_mean_size": 27.3}}}, {"quantity": "the threshold at 0 K of dissociative attachment, with the electron on what remains, in eV", "methods_and_checks": ["A threshold is the least energy that an electron has to bring for the parts at rest, with no barrier or resonance calculated, and a negative one means that the step gives out energy. Single points in PySCF, in a triple-zeta basis with diffuse functions (quadruple zeta for CCSD(T)), on ωB97X-D3(BJ) structures, with a shared spin–orbit shift and, unless the value is vertical, zero-point energy. A member may never have been made. Each ion has the lowest form that any start reached. Other isomers weren't searched for, and may lie lower. Thresholds of attachment aren't checked against measurements."], "members": [{"member": "e⁻ + MoMe(CO) → MoMe⁻ + CO", "note": "In the reference determinant of B2GP-PLYP-D3(BJ), MoMe⁻ is a mixture of spins (⟨S²⟩ is 6.60, against 6.00 for a pure quintet), which makes B2GP-PLYP-D3(BJ) less sure.", "ωB97M-V": 0.34, "PBE0-D3(BJ)": 0.71, "r²SCAN-D4": 0.75, "B2GP-PLYP-D3(BJ)": 0.53, "CCSD(T)": 0.29}, {"member": "e⁻ + MoMe(CO)2 → MoMe(CO)⁻ + CO", "note": "The methods disagree on the spin of MoMe(CO)⁻: the triplet is lower in r²SCAN-D4 and B2GP-PLYP-D3(BJ), by up to 0.07 eV. The relaxed MoMe(CO)⁻ is taken as the quintet in every method. The methods disagree on the spin of MoMe(CO)⁻: the singlet is lower in B2GP-PLYP-D3(BJ), by up to 0.27 eV. The relaxed MoMe(CO)⁻ is taken as the quintet in every method.", "ωB97M-V": 0.66, "PBE0-D3(BJ)": 0.92, "r²SCAN-D4": 1.09, "B2GP-PLYP-D3(BJ)": 1.27, "CCSD(T)": 0.68}, {"member": "e⁻ + MoMe(CO)3 → MoMe(CO)2⁻ + CO", "note": "The methods disagree on the spin of MoMe(CO)2⁻: the singlet is lower in r²SCAN-D4 and B2GP-PLYP-D3(BJ), by up to 0.19 eV. The relaxed MoMe(CO)2⁻ is taken as the triplet in every method.", "ωB97M-V": 0.02, "PBE0-D3(BJ)": 0.26, "r²SCAN-D4": 0.42, "B2GP-PLYP-D3(BJ)": 0.11, "CCSD(T)": -0.13}], "agreement": {"margin": 0.05, "all methods": {"on_each_member's_sign": {"agree": 2, "disagree": 1}, "on_each_pair's_order": {"agree": 3, "disagree": 0}}, "PBE0-D3(BJ) against ωB97M-V": {"on_each_member's_sign": {"agree": 2, "disagree": 0, "too_close_to_tell": 1}, "on_each_pair's_order": {"agree": 3, "disagree": 0}, "mean_difference": 0.29, "mean_absolute_difference_as_percent_of_the_mean_size": 85.3, "mean_absolute_difference_in_changes_between_members_as_percent_of_their_mean_size": 20.3}, "r²SCAN-D4 against ωB97M-V": {"on_each_member's_sign": {"agree": 2, "disagree": 0, "too_close_to_tell": 1}, "on_each_pair's_order": {"agree": 3, "disagree": 0}, "mean_difference": 0.413, "mean_absolute_difference_as_percent_of_the_mean_size": 121.6, "mean_absolute_difference_in_changes_between_members_as_percent_of_their_mean_size": 4.7}, "B2GP-PLYP-D3(BJ) against ωB97M-V": {"on_each_member's_sign": {"agree": 2, "disagree": 0, "too_close_to_tell": 1}, "on_each_pair's_order": {"agree": 3, "disagree": 0}, "mean_difference": 0.297, "mean_absolute_difference_as_percent_of_the_mean_size": 87.3, "mean_absolute_difference_in_changes_between_members_as_percent_of_their_mean_size": 81.2}, "CCSD(T) against ωB97M-V": {"on_each_member's_sign": {"agree": 2, "disagree": 0, "too_close_to_tell": 1}, "on_each_pair's_order": {"agree": 3, "disagree": 0}, "mean_difference": -0.06, "mean_absolute_difference_as_percent_of_the_mean_size": 21.6, "mean_absolute_difference_in_changes_between_members_as_percent_of_their_mean_size": 26.6}}}]}